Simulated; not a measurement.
{"formula": "Zr2As", "space_group": "Pnma", "property": "relaxed structure and formation energy", "method": {"name": "r²SCAN", "program": "dft", "known_error": "On compounds other than oxides and halides in our tests, it missed measured formation enthalpies by 0.06 eV per atom and volumes by 1.6% on average. Its competing phases and elements may have used any of our builds. Put on one zero, their energies agreed within 0.13 meV per atom in nine of ten, but about one magnetic run in fifty ended in another state."}, "notes": ["A learned potential took the relaxation's first steps, and DFT finished it. No distortion of lower symmetry was looked for, except any that an order of spins or orbitals brings, so the crystal may be unstable against one.", "The hull is built from a list of measured and predicted phases of these elements, in the same method. Most of those were relaxed by a learned potential and then loosely by DFT, which in a few left the potential's cell as it was.", "In our tests the cohesive energies of 22 transition metals missed by 0.4 eV per atom on average, and a compound carries its elements' errors in proportion.", "The states at the Fermi level are averaged over about 0.1 eV.", "A label such as Zr1 counts that element's sites, in the structure's order.", "The formation energy is relative to ω-Zr (lower in r²SCAN than its usual form) and black As (not its usual form)."], "values": {"formation_energy_eV_per_atom": -1.038, "energy_above_hull_meV_per_atom": 11, "cohesive_energy_eV_per_atom": 5.79, "band_gap_eV": 0.0, "states_at_fermi_level_per_eV_per_atom": 0.72, "unenhanced_sommerfeld_coefficient_mJ_per_K2_per_mol_of_atoms": 1.69, "density_g_per_cm3": 7.15, "volume_Å3_per_atom": 19.93, "magnetic_order": "none", "dimensions_of_bonding": 3, "is_polar": false, "nearest_neighbours_Å": {"Zr–As": 2.72}, "neighbours": {"Zr1": "5 As (2 at 2.82, 2 at 2.93 and 1 at 3.17 Å) and 10 Zr at 3.12 to 3.75 Å", "Zr2": "4 As (2 at 2.72, 1 at 2.76 and 1 at 2.86 Å) and 10 Zr at 2.95 to 3.75 Å", "As": "9 Zr at 2.72 to 3.17 Å"}, "lowest_mixture_of_other_formulas": [{"formula": "Zr7As4", "space_group": "C2/m", "share_of_atoms": 0.733, "formation_energy_eV_per_atom": -1.126, "structure_is_from": "the Materials Project"}, {"formula": "Zr3As", "space_group": "P4_2/n", "share_of_atoms": 0.267, "formation_energy_eV_per_atom": -0.834, "structure_is_from": "the Materials Project"}], "energy_above_that_mixture_meV_per_atom": 11}, "structure": {"cell": {"a": 7.163, "b": 3.751, "c": 8.902}, "sites": [["Zr", "4c", 0.0382, 0.25, 0.1679], ["Zr", "4c", 0.1397, 0.25, 0.5606], ["As", "4c", 0.2535, 0.25, 0.8571]], "relaxed_in": "r²SCAN", "before_relaxation": {"source": "a calculated one from the Alexandria database", "space_group": "Pnma", "cell": {"a": 7.174, "b": 3.764, "c": 8.93}, "sites": [["Zr", "4c", 0.0385, 0.25, 0.1687], ["Zr", "4c", 0.1401, 0.25, 0.561], ["As", "4c", 0.2532, 0.25, 0.8576]]}}, "notes_on_the_results": {"notes": ["Through its 5 As, Zr1 shares edges with 12 Zr, and corners with 16 Zr (Zr–As–Zr 104 to 139°). Through its 4 As, Zr2 shares edges with 8 Zr, and corners with 16 Zr (Zr–As–Zr 87 to 138°).", "Another structure of this formula, one built by analogy with a form of Hf₂As, in space group Pnnm, lies 9 meV per atom below the crystal. That structure has a formation energy of −1.047 eV per atom and 20.5 Å³ per atom, and is listed with 36 atoms in its primitive cell. On its own mesh of k-points, that structure's gap is zero in r²SCAN.", "The relaxed crystal is itself among the listed phases, one from OQMD.", "No lower state came from starting with parallel or opposed spins."]}, "run_times": {"relaxation_and_ground_state": ["The learned potential PET-MAD, first guess at the structure, which DFT may not use (12 atoms): 12 s on 4 vCPUs (AMD EPYC).", "r²SCAN single point, 9 runs (12 atoms): from 14 s (40 k-points, spin-polarised) to 44 s (144 k-points, spin-polarised, light settings) on 4 vCPUs (AMD EPYC), summing to 4.2 min.", "r²SCAN single point, 3 runs (spin-polarised, light settings): from 11 s (12 atoms, 144 k-points) to 29 s (24 atoms, 72 k-points) on 16 vCPUs (AMD EPYC), summing to 65 s.", "r²SCAN relaxation (12 atoms, 168 k-points, 5 steps): 13 s on 16 vCPUs (AMD EPYC).", "r²SCAN single point with band energies (12 atoms, 192 k-points, bands at 198 k-points): 14 s on 16 vCPUs (AMD EPYC).", "Together these used 42 vCPU-minutes."]}}